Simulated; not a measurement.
{"formula": "LaAu2In", "space_group": "Fm-3m", "property": "Bader charges", "method": {"name": "r²SCAN, with Bader's analysis of the density", "program": "our DFT code", "known_error": "In our tests on over 100 crystals, our DFT code's and VASP's mean charges of an element differed by 0.01 e in the median, and by about 0.3 e at most, in perchlorates, where our DFT code's match a calculation with all the electrons."}, "notes": ["A Bader charge is not an oxidation state: in a salt it's usually smaller, and in an alloy it also counts how the atoms share the space.", "Our own script averages the atoms' charges, and gives any maximum of the density on a bond between two like atoms of a non-metal or metalloid to those atoms.", "Electrons between the atoms, as in an electride, count as an atom's unless the density has a maximum there.", "The values leave out spin–orbit coupling."], "values": {"mean_charges_e": {"La": 1.61, "Au": -0.97, "In": 0.33}, "mean_basin_volumes_Å3": {"La": 20.3, "Au": 25.8, "In": 21.4}}, "structure": {"cell": {"a": 7.201}, "sites": [["La", "4a", 0, 0, 0], ["Au", "8c", 0.25, 0.25, 0.25], ["In", "4b", 0.5, 0.5, 0.5]], "relaxed_in": "r²SCAN", "starting_structure": "a calculated one from the Open Quantum Materials Database"}, "ground_state": {"method": "r²SCAN", "program": "our DFT code", "energy_above_hull_meV_per_atom": 21, "magnetic_order": "none"}, "notes_on_the_results": {"notes": ["The remaining notes are on the crystal's structure and ground state.", "Another structure of this formula, one from OQMD in space group P6_3/mmc, lies 9 meV per atom below the crystal."]}, "run_times": {"this_property": ["Our DFT code, r²SCAN single point with Bader charges (4 atoms, 13×13×13 k-mesh): 8 s on 4 vCPUs (Intel Xeon)."]}}